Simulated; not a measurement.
{"formula": "CsSCN", "space_group": "Pnma", "property": "point defect", "of": {"defect": "Cl on S's site"}, "method": {"name": "HSE06 supercell at one k-point, with the atoms held where r²SCAN+rVV10 left them after a search in PBEsol, and corrected for its size", "program": "VASP 6.6.1, with our DFT code for the band gap and the permittivities, and pydefect 0.10.1 for the correction"}, "notes": ["Charges from +1 to −1 were calculated, in a supercell of 48 atoms whose images lie 10.0 Å apart. There, at one mean-value k-point, away from Γ, VASP relaxed eleven defect structures with PBEsol, and then, with r²SCAN+rVV10, the best at each charge that the defect held. A relaxation stops, often at its first step in the second functional, once it is predicted to gain under 4 meV more in the first or 8 meV in the second, and that gain is counted. One that runs out of steps may have up to 50 meV left. The size correction (after Kumagai and Oba) uses a static permittivity of 4.4 to 5.7 by axis.", "Only the nearest neighbours are listed, so longer bonds may be left out.", "The remaining notes are on the crystal's structure and ground state.", "The gap in r²SCAN+rVV10 is typically 20 to 30% too narrow, by our tests."], "caution": "Some of these results are doubtful; see the notes after them.", "values": {"host_band_gap_eV": 5.45, "stable_charges": [1, -1], "transition_levels": [{"charges": "+1/-1", "above_valence_band_eV": 1.73, "below_conduction_band_eV": 3.72}]}, "structure": {"cell": {"a": 7.885, "b": 6.186, "c": 8.346}, "sites": [["Cs", "4c", 0.1768, 0.25, 0.1094], ["C", "4c", 0.1697, 0.25, 0.5605], ["N", "4c", 0.2845, 0.25, 0.4698], ["S", "4c", 0.0153, 0.25, 0.6906]], "relaxed_in": "r²SCAN+rVV10", "starting_structure": "a calculated one from the Materials Project"}, "ground_state": {"method": "r²SCAN+rVV10", "program": "our DFT code", "energy_above_hull_meV_per_atom": 9, "magnetic_order": "none"}, "notes_on_the_results": {"notes": ["VASP then ran HSE06 on three of the defect's structures and on the perfect cell, with the atoms held. Those are the states that were stable in r²SCAN or might become so, and the hybrid hasn't tested any other charge. The valence-band top is the perfect cell's highest level, moved by r²SCAN's step from its k-point to the true top, and the gap of 5.4 eV is HSE06's by our DFT code.", "As the Fermi level rises through the gap, the defect's charge goes from +1 to −1. (+1/−1) lies 1.73 eV above the valence-band top and 3.72 eV below the conduction-band bottom. It takes more than one electron at once (negative U), and there the charge 0 lies 0.43 eV higher.", "Counting from the valence-band top, the study from r²SCAN+rVV10's energies, in the same gap, has (+1/−1) at 1.62 eV.", "At a charge of +1, it has 1 C at 1.61 Å, where S had 1 C at 1.63 Å. At a charge of −1, it has 2 C at 3.12 to 3.41 Å, 6 Cs at 3.24 to 3.98 Å and 2 N at 3.45 to 3.62 Å, where S had 2 C at 1.63 to 3.43 Å, 2 N at 2.81 to 3.37 Å and 2 Cs at 3.66 to 3.99 Å, and lies 0.5 Å off the site, and one C atom has moved 1.3 Å away from the defect's site.", "HSE06 often makes so wide a gap too narrow, by a few tenths of an eV or, in the widest, by over 2 eV, so levels may lie further from one edge or both than is given, and one just inside the true gap may be missed."], "on_the_method": {"known_error": "Twenty donors' levels were 0.13 eV from measured ones on average, but the eight deeper than 0.1 eV were 0.3 off and the worst 1.2."}}, "run_times": {"this_property": ["Our DFT code, r²SCAN single point, 2 runs (16 atoms): 10 s (24 k-points) and 18 s (96 k-points) on 4 vCPUs (AMD EPYC).", "Our DFT code, r²SCAN single point with band energies (16 atoms, 24 k-points, bands at 36 k-points): 7 s on 16 vCPUs (AMD EPYC).", "Our DFT code, r²SCAN single point with band energies, 2 runs (16 atoms, 24 k-points): 9 s (bands at 7 k-points) and 11 s (bands at 12 k-points) on 4 vCPUs (AMD EPYC).", "Our DFT code, HSE06 single point with band energies (16 atoms, 3×3×3 k-mesh, bands at 2 k-points): 81 s on 16 vCPUs (AMD EPYC).", "Our DFT code, r²SCAN single point with band energies (16 atoms, 54 k-points, bands at 4 k-points): 15 s on 4 vCPUs (AMD EPYC).", "Our DFT code, r²SCAN DFPT Γ-point phonons, permittivity and Born charges with their ground state (16 atoms, 24 k-points, further k-points of its own for the field's response): 32 s on 16 vCPUs (AMD EPYC).", "pydefect, finite-size charge corrections, 12 runs: 2 to 3 s each on 4 vCPUs, summing to 27 s.", "Its runs, timed or not, include those on the perfect crystal, and the semilocal search for the defect's structures."]}}